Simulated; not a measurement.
{"formula": "Cs2CdSn3Se8", "space_group": "P2_12_12_1", "property": "relaxed structure and ground state", "method": {"name": "PBEsol", "program": "VASP 6.6.1", "in_general": "The crystal is relaxed with density functional theory in VASP, a plane-wave PAW code, using PBEsol, a GGA functional, with spin. DFT starts from a learned potential's guess (PET-MAD or PET-OMat) where that lies near the starting structure, and from the starting structure too where the guess goes far. A few collinear magnetic orders are tried wherever a moment survives, and the relaxation keeps the starting symmetry unless such an order lowers it. All this is at 0 K, for perfectly ordered crystals, without zero-point energy, spin–orbit coupling, a Hubbard U or long-range dispersion forces. VASP gives the energies, forces and stresses, and our own optimiser moves the atoms and the cell, with the stress corrected for the finite cutoff."}, "structure": {"cell": {"a": 7.926, "b": 12.592, "c": 18.552}, "sites": [["Cs", "4a", 0.2401, 0.1911, 0.16], ["Cs", "4a", 0.25, 0.8785, 0.0493], ["Cd", "4a", 0.0187, 0.9979, 0.3465], ["Sn", "4a", 0.0085, 0.4787, 0.6527], ["Sn", "4a", 0.2325, 0.4248, 0.9842], ["Sn", "4a", 0.2385, 0.4456, 0.3219], ["Se", "4a", 0.0096, 0.1183, 0.9503], ["Se", "4a", 0.0165, 0.1073, 0.7381], ["Se", "4a", 0.0305, 0.8765, 0.2296], ["Se", "4a", 0.0374, 0.8672, 0.458], ["Se", "4a", 0.2325, 0.6334, 0.1607], ["Se", "4a", 0.2344, 0.6244, 0.9527], ["Se", "4a", 0.2415, 0.857, 0.8523], ["Se", "4a", 0.2427, 0.6449, 0.3543]], "relaxed_in": "PBEsol", "starting_structure": "a measured one from the Crystallography Open Database", "before_relaxation": {"space_group": "P2_12_12_1", "cell": {"a": 7.934, "b": 12.734, "c": 18.539}, "sites": [["Cs", "4a", 0.2448, 0.1832, 0.1571], ["Cs", "4a", 0.2498, 0.8736, 0.0512], ["Cd", "4a", 0.0209, 0.9972, 0.3468], ["Sn", "4a", 0.01, 0.4796, 0.6529], ["Sn", "4a", 0.2336, 0.427, 0.9847], ["Sn", "4a", 0.2373, 0.4468, 0.3217], ["Se", "4a", 0.0069, 0.115, 0.9499], ["Se", "4a", 0.0128, 0.1049, 0.7381], ["Se", "4a", 0.0255, 0.8781, 0.2302], ["Se", "4a", 0.0344, 0.8698, 0.4599], ["Se", "4a", 0.2333, 0.6292, 0.1587], ["Se", "4a", 0.2357, 0.6217, 0.9516], ["Se", "4a", 0.2375, 0.8613, 0.8516], ["Se", "4a", 0.241, 0.6423, 0.3559]]}}, "values": {"volume_Å3_per_atom": 33.06, "density_g_per_cm3": 4.9, "formation_energy_eV_per_atom": -0.633, "band_gap_eV": 1.04, "least_direct_gap_eV": 1.04, "magnetic_order": "none"}, "measured": ["Measured at an unlisted temperature: a = 7.934 Å, b = 12.734 Å and c = 18.539 Å (Morris et al., Chemistry of Materials, 2013; COD 4001813). The relaxed volume is 1.1% smaller. In the measured cell, the relaxed fractional coordinates put every atom within 0.12 Å of its measured place."], "notes_on_the_results": {"notes": ["Relaxed Cs₂CdSn₃Se₈: space group P2_12_12_1, 56 atoms in the primitive cell, 33.06 Å³ per atom, 4.90 g/cm³", "Neighbours: Cs1 has 11 Se at 3.62 to 4.48 Å, 1 Cd at 4.38 Å, 2 Sn at 4.39 Å and 1 Cs at 4.44 Å [1 more Se at 5.06 Å]. Cs2 has 9 Se at 3.67 to 4.09 Å. Cd has 4 Se (1 at 2.62, 1 at 2.64 and 2 at 2.65 Å) [CdSe₄ tetrahedron, angles 96 to 119°]. Sn1, Sn2 and Sn3 have 4 Se at 2.49 to 2.60 Å [SnSe₄ tetrahedron, angles 96 to 119°]. Se1 and Se6 have 2 Sn at 2.57 to 2.60 Å (83 to 99° apart) and 3 Cs at 3.67 to 4.39 Å. Se2 has 2 Sn at 2.56 and 2.60 Å (96° apart) and 3 Cs (1 at 3.85, 1 at 3.97 and 1 at 4.46 Å). Se3 has 1 Sn at 2.49 Å, 1 Cd at 2.65 Å (Sn–Se–Cd 95°) and 3 Cs (1 at 3.77, 1 at 3.78 and 1 at 4.48 Å). Se4 has 1 Sn at 2.50 Å, 1 Cd at 2.65 Å (Sn–Se–Cd 96°) and 3 Cs (1 at 3.81, 1 at 4.00 and 1 at 4.21 Å). Se5 has 1 Sn at 2.50 Å, 1 Cd at 2.62 Å (Sn–Se–Cd 105°) and 1 Cs at 3.72 Å. Se7 has 1 Sn at 2.51 Å, 1 Cd at 2.64 Å (Sn–Se–Cd 98°) and 2 Cs at 3.62 and 3.67 Å. Se8 has 2 Sn at 2.57 and 2.58 Å (84° apart) and 2 Cs at 3.88 and 4.15 Å. The shortest Sn–Sn distance is 3.43 Å and Cd–Sn 3.79 Å.", "Formation energy: −0.633 eV per atom, from bcc Cs (space group Im-3m), hcp Cd (space group P6_3/mmc), white Sn (space group I4_1/amd; PBEsol puts this form 30 meV per atom lower than grey Sn) and trigonal Se (space group P3_121).", "Magnetism: no moments survive from a start with parallel spins.", "Band gap (PBEsol): 1.04 eV, direct, at Γ."]}, "run_times": {"this_calculation": ["The learned potential PET-MAD, first guess at the structure, which DFT may not use (56 atoms): 19 s on 4 vCPUs (AMD EPYC).", "VASP, PBEsol single point, 2 runs (56 atoms): 13 min (4 k-points, spin-polarised, light settings) and 14 min (12 k-points) on 32 vCPUs (AMD EPYC).", "The learned potential PET-OMat, finite-difference Hessian to precondition DFT's relaxation (56 atoms): 27 s on 4 vCPUs (AMD EPYC).", "VASP, PBEsol relaxation (56 atoms, 4 k-points, 5 steps): 45 min on 32 vCPUs (AMD EPYC).", "VASP, PBEsol single point with band energies (56 atoms, 6 k-points, bands at 44 k-points): 75 min on 32 vCPUs (AMD EPYC).", "Together these used 78 vCPU-hours."]}}